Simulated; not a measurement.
{"formula": "Fe7GaN2", "space_group": "Fm-3m", "property": "electric field gradients and quadrupole couplings", "method": {"name": "r²SCAN", "program": "dft", "known_error": "In our tests on 74 crystals, none a known magnet or with a U, 83 quadrupole couplings lay typically 10% from the measured ones, but small ones can be far off, and in four salts with nearly degenerate d orbitals Fe's Mössbauer splittings were mostly 1.6 to 3 times too large."}, "notes": ["The gradients are for atoms at rest. Vzz is the tensor's principal value of largest size. A site's number counts its element's sites in the structure's order.", "The gradients are those of the magnetic state, whose order, uneven filling of the orbitals or slight distortion can give a site a gradient or an asymmetry that the structure's symmetry forbids. Where it makes a site's atoms differ, the largest is given.", "The remaining notes are on the crystal's structure and ground state.", "r²SCAN can give a metal moments that are too large, or that the real one lacks, and can choose the wrong order."], "values": {"sites": {"Fe1": {"Vzz_1e21_V_per_m2": 0.0}, "Fe2": {"Vzz_1e21_V_per_m2": -5.63, "asymmetry": 0.57, "Vzz_axis": "along ⟨100⟩ (towards a neighbouring N)"}, "Ga": {"Vzz_1e21_V_per_m2": 0.0}, "N": {"Vzz_1e21_V_per_m2": 0.0}}}, "structure": {"cell": {"a": 7.591}, "sites": [["Fe", "4a", 0, 0, 0], ["Fe", "24d", 0, 0.25, 0.25], ["Ga", "4b", 0.5, 0.5, 0.5], ["N", "8c", 0.25, 0.25, 0.25]], "relaxed_in": "r²SCAN", "starting_structure": "a calculated one from the Materials Project"}, "ground_state": {"method": "r²SCAN", "program": "dft", "energy_above_hull_meV_per_atom": 123, "magnetic_order": "ferromagnetic"}, "notes_on_the_results": {"notes": ["By Löwdin's projections, Fe2's d orbitals hold 6.73 electrons, and dxy + dx²−y² − (dxz + dyz)/2 − dz² is +0.20, with z along the axis of Vzz. These counts move charge from anions to cations, so they compare only between sites with like neighbours, and to about 0.03 electron. A positive imbalance makes Vzz more positive, but uneven p orbitals, which aren't counted, often outweigh it."]}, "run_times": {"this_property": ["r²SCAN single point with electric field gradients (10 atoms, 15×15×15 k-mesh, spin-polarised): 35 s on 16 vCPUs (AMD EPYC).", "r²SCAN single point with electric field gradients (10 atoms, 12×12×12 k-mesh, spin-polarised): 63 s on 4 vCPUs (AMD EPYC).", "r²SCAN single point (10 atoms, 9×9×9 k-mesh, spin-polarised): 36 s on 4 vCPUs (AMD EPYC).", "Together these used 16 vCPU-minutes."]}}